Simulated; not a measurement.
{"formula": "Cu2Al2Se3S", "space_group": "C2", "property": "point defect", "of": {"defect": "Mg on Al's site"}, "method": {"name": "HSE06 supercell at one k-point, with the atoms held where r²SCAN left them after a search in PBEsol, and corrected for its size", "program": "VASP 6.6.1, with our DFT code for the band gap and the permittivities, and pydefect 0.10.1 for the correction", "known_error": "Only two deep acceptors' levels were checked, which were 0.06 and 0.13 eV deeper than measured."}, "notes": ["Charges from +1 to −1 were calculated, in a supercell of 48 atoms whose images lie 10.3 Å apart. There, at one mean-value k-point, away from Γ, VASP relaxed six defect structures with PBEsol, and then, with r²SCAN, the best at each charge that the defect held. A relaxation stops, often at its first step in the second functional, once it is predicted to gain under 4 meV more in the first or 8 meV in the second, and that gain is counted. One that runs out of steps may have up to 50 meV left. The size correction (after Kumagai and Oba) uses a static permittivity of 8.5 to 8.9 by axis.", "Only the nearest neighbours are listed, so longer bonds may be left out.", "The remaining notes are on the crystal's structure and ground state.", "r²SCAN puts Cu's and Ag's filled d levels too high, so such a compound's gap is typically 0.6 to 1.1 eV too narrow, and can close."], "caution": "Some of these results are doubtful; see the notes after them.", "values": {"host_band_gap_eV": 2.46, "stable_charges": [0, -1], "transition_levels": [{"charges": "0/-1", "above_valence_band_eV": null, "below_conduction_band_eV": null}]}, "structure": {"cell": {"a": 12.183, "b": 5.52, "c": 5.516, "beta": 116.53}, "sites": [["Cu", "4c", 0.1179, 0, 0.8519], ["Al", "4c", 0.1227, 0.4793, 0.3787], ["Se", "2a", 0, 0.7332, 0], ["Se", "4c", 0.2502, 0.7341, 0.7502], ["S", "2b", 0, 0.2471, 0.5]], "relaxed_in": "r²SCAN", "starting_structure": "a calculated one from the Open Quantum Materials Database"}, "ground_state": {"method": "r²SCAN", "program": "our DFT code", "energy_above_hull_meV_per_atom": 4, "magnetic_order": "none"}, "notes_on_the_results": {"notes": ["VASP then ran HSE06 on two of the defect's structures and on the perfect cell, with the atoms held. Those are the states that were stable in r²SCAN or might become so, and the hybrid hasn't tested any other charge. The valence-band top is the perfect cell's highest level, moved by r²SCAN's step from its k-point to the true top, and the gap of 2.5 eV is HSE06's by our DFT code.", "A carrier is widely spread in the hybrid. In so small a cell its exchange with itself and the size correction then make its level too deep, so that isn't settled. In our tests such acceptors came out 0.15 to 0.35 eV deeper than measured.", "As the Fermi level rises through the gap, the defect's charge goes from 0 to −1. (0/−1) isn't settled, and came out 0.21 eV above the valence-band top and 2.25 eV below the conduction-band bottom. No positive state was found to be stable in the gap.", "Counting from the valence-band top, the study from r²SCAN's energies, in the same gap, has (0/−1) shallow, about 0.12 eV from the valence-band top by a hydrogen-like model.", "At a charge of −1, it has 1 S at 2.40 Å and 3 Se at 2.51 Å, where Al had 1 S at 2.28 Å and 3 Se at 2.40 Å. At a charge of 0, with one unpaired electron, it has 1 S at 2.41 Å and 3 Se at 2.52 Å, where Al had 1 S at 2.28 Å and 3 Se at 2.40 Å.", "At a charge of 0 a carrier has a wide orbital, which in so small a cell gains up to 0.13 eV too much by exchange with itself, so it may be bound that much less.", "HSE06 often makes so wide a gap too narrow, by a few tenths of an eV or, in the widest, by over 2 eV, so levels may lie further from one edge or both than is given, and one just inside the true gap may be missed."]}, "run_times": {"this_property": ["Our DFT code, r²SCAN single point (8 atoms, 60 k-points): 9 s on 4 vCPUs (Intel Xeon).", "Our DFT code, HSE06 single point with band energies (8 atoms, 60 k-points, bands at 2 k-points): 64 s on 16 vCPUs (AMD EPYC).", "Our DFT code, r²SCAN single point with band energies (8 atoms, 135 k-points, bands at 4 k-points): 18 s on 4 vCPUs (Intel Xeon 6975P-C).", "Our DFT code, r²SCAN DFPT Γ-point phonons, permittivity and Born charges with their ground state (8 atoms, 96 k-points, further k-points of its own for the field's response): 1.9 min on 4 vCPUs (AMD EPYC 9R45).", "pydefect, finite-size charge corrections, 6 runs: 2 s each on 4 vCPUs (AMD EPYC), summing to 12 s.", "Its runs, timed or not, include those on the perfect crystal, and the semilocal search for the defect's structures."]}}